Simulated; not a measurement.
{"formula": "MnFe4Si3", "space_group": "Amm2", "property": "orbital make-up of the electronic states", "method": {"name": "r²SCAN, with Löwdin's projections of the states", "program": "our DFT code", "known_error": "In our tests on 61 crystals, our DFT code and VASP agreed within 0.05 eV on a centre and 1 point on a share nine times in ten, but another choice of orbitals often changes a share by 10 to 60% of itself, and typically moves a centre by 0.1 eV, or by 0.3 for an early metal's d and 0.7 for a metal's p."}, "notes": ["Our DFT code projects the states on free atoms' orbitals, made orthogonal by Löwdin's method, and our own script averages over energy, so counts and shares are approximate.", "A shell's centre is the mean energy of the middle 80% of its filled states, over all its element's atoms, and its marks are the means around their 10% and 90% points. Its count includes its share of the bonds, so a formally empty shell has one too.", "Energies are from the Fermi level, and states are counted down to −12 eV, or −17 for Si 3p. A shell may have gaps between its marks, so its centre is a mean and needn't be a level. Weight in a distant band can pull a mark far out, and the centre too.", "Densities of states are of both spins, and are converged to about 5%, except beside narrow peaks and in dips. Those at the Fermi level are averaged over about 0.1 eV, so beside a steep edge they take in its tail.", "The rest of the states lies in shells that aren't named, such as most elements' outer s, or in no orbital, as between the atoms. Most metals' empty p shells aren't projected on, so their neighbours' counts and shares take in part of that weight.", "The remaining notes are on the crystal's structure and ground state.", "r²SCAN puts the magnetic metals Cr, Fe and Co too low in energy beside many of their compounds, so one that has been made can seem unstable, most of all where that element is among its competing phases.", "r²SCAN can give a metal moments that are too large, or that the real one lacks, and can choose the wrong order."], "caution": "The crystal's structure or ground state is in some doubt; see the notes after the results.", "values": {"filled_shells": {"Mn 3d": {"electrons_per_atom": 5.8, "centre_eV": -2.73, "lower_mark_eV": -4.9, "upper_mark_eV": -1.0}, "Fe 3d": {"electrons_per_atom": 6.9, "centre_eV": -2.58, "lower_mark_eV": -5.0, "upper_mark_eV": -0.7}, "Si 3p": {"electrons_per_atom": 3.1, "centre_eV": -4.78, "lower_mark_eV": -8.4, "upper_mark_eV": -2.0}}, "states_at_the_fermi_level_per_eV_per_atom": 0.6, "mean_states_per_eV_per_atom_in_ranges_from_the_fermi_level": {"−1.5 to 0 eV": 0.69, "−0.3 to 0 eV": 0.73, "0 to 0.3 eV": 0.51, "0 to 1.5 eV": 0.55}, "shares_at_the_fermi_level_percent": {"Fe 3d": 75, "Mn 3d": 9, "Si 3p": 9, "the rest": 7}, "states_at_the_fermi_level_per_eV_per_atom_of_its_element": {"Mn 3d": 0.45, "Fe 3d": 0.9, "Si 3p": 0.14}}, "structure": {"cell": {"a": 4.657, "b": 11.616, "c": 6.865}, "sites": [["Mn", "4d", 0, 0.1154, 0], ["Fe", "2a", 0, 0, 0.3623], ["Fe", "2b", 0.5, 0, 0.8619], ["Fe", "4e", 0.5, 0.1156, 0.2344], ["Fe", "8f", 0.2491, 0.17, 0.6163], ["Si", "2a", 0, 0, 0.7073], ["Si", "2b", 0.5, 0, 0.5132], ["Si", "4d", 0, 0.198, 0.3204], ["Si", "4e", 0.5, 0.1977, 0.9156]], "relaxed_in": "r²SCAN", "starting_structure": "a calculated one from the Materials Project"}, "ground_state": {"method": "r²SCAN", "program": "our DFT code", "energy_above_hull_meV_per_atom": 15, "magnetic_order": "ferromagnetic", "kind_of_order_is_decided_in_this_method": false}, "notes_on_the_results": {"notes": ["Within 1.5 eV of the Fermi level the density of states, per eV and atom and averaged over about 0.1 eV, is highest (1.10) at the lower end of that range. Within 1.5 eV of the Fermi level it is lowest (0.43) at +1.30 eV.", "The remaining notes are on the crystal's structure and ground state.", "The magnetic order is undecided, since the lowest states are too close to rank with confidence."]}, "run_times": {"this_property": ["Our DFT code, r²SCAN single point with density of states (16 atoms, 288 k-points, 1,694-point k-mesh for the density of states, spin-polarised): 2.9 min on 16 vCPUs (AMD EPYC)."]}}